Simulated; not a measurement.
{"material": "amorphous Si₀.₉Al₀.₁O₁.₄₂N₀.₃₅ on 4H-SiC", "family": "amorphous insulators on GaN and silicon carbide", "design": {"channel": "4H-SiC", "host": "Si", "guest": "Al", "share": 0.1, "nitrogen": 0.2}, "what": "one periodic stack of amorphous Si₀.₉Al₀.₁O₁.₄₂N₀.₃₅ and 4H-SiC(0001), with two interfaces", "formula": "Al4C120H24N16O66Si156", "method": "Quenched from the melt with the learned potential PET-MAD, and partly relaxed in r²SCAN with the channel's inner planes held. The barriers use this stack's line-up, HSE06 edges for the channel, and dielectric-dependent PBE0 edges for the vibrating glass. The channel is two mirrored halves, whose backs are capped with hydrogen and face each other across a gap.", "check_against_measurements": {"summary": "Barriers for holes were compared with 18 photoemission values from three groups, mostly of simple oxides on GaN. A change of insulator within one group's values was 0.63 eV off, against 1.03 eV for predicting no change, but among the metal oxides alone it was hardly better than predicting no change. Barriers for electrons failed the same check (1.6 eV off, no better than no change), and oxynitrides, the interface's own dipole and the other properties are unchecked.", "properties": {"barrier for holes": {"bar": "missed, with an error in a change of 0.63 eV, where 0.5 was allowed and predicting no change gives 1.03", "least_change_taken_as_resolved": "0.65 eV"}}, "failed": {"barrier for electrons": "an error in a change of 1.63 eV, against a bar of 0.50 and 1.60 for predicting no change"}}, "known_limit": "Against 12 measured cases on GaN and SiC, ten of this method's conduction edges were within about 0.8 eV, as often high as low. MgO's was about 3 eV too low, and that of an oxide of Al and Ti 1.5 eV too high. So a change in the barrier for electrons between insulators was no better than predicting none.", "caveats": ["By our own rule, a cell is partly crystallised if its cations' strongest Bragg peak is over half a perfect crystal's. Glassy ones have 0.15 to 0.4 of it, and some lie between.", "The hybrid's gaps of these glasses can miss those of real films by about 2 eV either way. Silica's is 9.9 eV against a measured 8.9 (Afanas'ev and Stesmans, 2000), and MgO's barriers on GaN are 2.3 eV for holes and 0.1 for electrons, against a measured 1.2 and 2.8 (Supardan and colleagues, 2019)."], "against_photoemission": "This very pair wasn't compared. In the check's SiO₂ on 4H-SiC, the insulator's conduction edge over the channel's valence edge is 0.13 eV above one group's measured value, and the barrier for holes is 0.88 eV above one group's measured value. Nitrogen moves the valence edge, and this design may miss by another amount.", "quench_ps": 13.8, "partly_crystallised": false, "strongest_bragg_peak_of_the_cations": 0.269, "barriers_ev": {"electrons": 3.852, "holes": 0.215}, "r2scan_gap_at_one_k_point_ev": 0.075, "largest_force_left_ev_angstrom": 0.074, "structure_from_learned_potential": {"lattice_angstrom": [[9.228, 5.328, 0.0], [-9.228, 5.328, 0.0], [0.0, 0.0, 46.337]], "sites_fractional": [["Si", 0.0026, 0.5029, 0.5929], ["Si", 0.1554, 0.8262, 0.5915], ["Si", 0.9956, 0.0097, 0.5927], ["Si", 0.1638, 0.3319, 0.5894], ["Si", 0.3313, 0.6653, 0.5892], ["Si", 0.3211, 0.1564, 0.5922], ["Si", 0.4948, 0.4978, 0.584], ["Si", 0.6666, 0.8334, 0.5921], ["Si", 0.4876, 0.9857, 0.5936], ["Si", 0.662, 0.3283, 0.5921], ["Si", 0.824, 0.6609, 0.5935], ["Si", 0.8203, 0.1618, 0.5909], ["C", 0.1643, 0.6654, 0.5768], ["C", 0.3265, 0.9937, 0.5789], ["C", 0.1635, 0.1654, 0.577], ["C", 0.3292, 0.498, 0.5764], ["C", 0.5001, 0.8311, 0.5776], ["C", 0.4933, 0.3284, 0.5795], ["C", 0.6625, 0.6649, 0.5779], ["C", 0.8282, 0.9997, 0.5777], ["C", 0.6536, 0.1597, 0.5783], ["C", 0.8304, 0.4975, 0.5795], ["C", 0.99, 0.834, 0.58], ["C", 0.9936, 0.3309, 0.579], ["Si", 0.166, 0.6667, 0.5367], ["Si", 0.3322, 0.9985, 0.5376], ["Si", 0.1657, 0.1654, 0.5367], ["Si", 0.3324, 0.4998, 0.5355], ["Si", 0.5007, 0.8342, 0.537], ["Si", 0.4988, 0.3317, 0.5367], ["Si", 0.6668, 0.6673, 0.5364], ["Si", 0.8326, 0.0001, 0.5371], ["Si", 0.6639, 0.1649, 0.5373], ["Si", 0.8336, 0.4998, 0.5378], ["Si", 0.998, 0.8336, 0.538], ["Si", 0.9983, 0.3329, 0.5374], ["C", 0.1667, 0.5, 0.5236], ["C", 0.3333, 0.8333, 0.5236], ["C", 0.1667, 1.0, 0.5236], ["C", 0.3333, 0.3333, 0.5236], ["C", 0.5, 0.6667, 0.5236], ["C", 0.5, 0.1667, 0.5236], ["C", 0.6667, 0.5, 0.5236], ["C", 0.8333, 0.8333, 0.5236], ["C", 0.6667, 1.0, 0.5236], ["C", 0.8333, 0.3333, 0.5236], ["C", 0.0, 0.6667, 0.5236], ["C", 0.0, 0.1667, 0.5236], ["Si", 0.1667, 0.5, 0.4827], ["Si", 0.3333, 0.8333, 0.4827], ["Si", 0.1667, 1.0, 0.4827], ["Si", 0.3333, 0.3333, 0.4827], ["Si", 0.5, 0.6667, 0.4827], ["Si", 0.5, 0.1667, 0.4827], ["Si", 0.6667, 0.5, 0.4827], ["Si", 0.8333, 0.8333, 0.4827], ["Si", 0.6667, 1.0, 0.4827], ["Si", 0.8333, 0.3333, 0.4827], ["Si", 0.0, 0.6667, 0.4827], ["Si", 0.0, 0.1667, 0.4827], ["C", 0.1667, 0.6667, 0.4691], ["C", 0.3333, 0.0, 0.4691], ["C", 0.1667, 0.1667, 0.4691], ["C", 0.3333, 0.5, 0.4691], ["C", 0.5, 0.8333, 0.4691], ["C", 0.5, 0.3333, 0.4691], ["C", 0.6667, 0.6667, 0.4691], ["C", 0.8333, 0.0, 0.4691], ["C", 0.6667, 0.1667, 0.4691], ["C", 0.8333, 0.5, 0.4691], ["C", 0.0, 0.8333, 0.4691], ["C", 0.0, 0.3333, 0.4691], ["Si", 0.1667, 0.6667, 0.4284], ["Si", 0.3333, 0.0, 0.4284], ["Si", 0.1667, 0.1667, 0.4284], ["Si", 0.3333, 0.5, 0.4284], ["Si", 0.5, 0.8333, 0.4284], ["Si", 0.5, 0.3333, 0.4284], ["Si", 0.6667, 0.6667, 0.4284], ["Si", 0.8333, 0.0, 0.4284], ["Si", 0.6667, 0.1667, 0.4284], ["Si", 0.8333, 0.5, 0.4284], ["Si", 0.0, 0.8333, 0.4284], ["Si", 0.0, 0.3333, 0.4284], ["C", 1.0, 0.5, 0.4149], ["C", 0.1667, 0.8333, 0.4149], ["C", 0.0, 0.0, 0.4149], ["C", 0.1667, 0.3333, 0.4149], ["C", 0.3333, 0.6667, 0.4149], ["C", 0.3333, 0.1667, 0.4149], ["C", 0.5, 0.5, 0.4149], ["C", 0.6667, 0.8333, 0.4149], ["C", 0.5, 1.0, 0.4149], ["C", 0.6667, 0.3333, 0.4149], ["C", 0.8333, 0.6667, 0.4149], ["C", 0.8333, 0.1667, 0.4149], ["Si", 1.0, 0.5, 0.3741], ["Si", 0.1667, 0.8333, 0.3741], ["Si", 0.0, 0.0, 0.3741], ["Si", 0.1667, 0.3333, 0.3741], ["Si", 0.3333, 0.6667, 0.3741], ["Si", 0.3333, 0.1667, 0.3741], ["Si", 0.5, 0.5, 0.3741], ["Si", 0.6667, 0.8333, 0.3741], ["Si", 0.5, 1.0, 0.3741], ["Si", 0.6667, 0.3333, 0.3741], ["Si", 0.8333, 0.6667, 0.3741], ["Si", 0.8333, 0.1667, 0.3741], ["C", 0.1667, 0.6667, 0.3604], ["C", 0.3333, 0.0, 0.3604], ["C", 0.1667, 0.1667, 0.3604], ["C", 0.3333, 0.5, 0.3604], ["C", 0.5, 0.8333, 0.3604], ["C", 0.5, 0.3333, 0.3604], ["C", 0.6667, 0.6667, 0.3604], ["C", 0.8333, 0.0, 0.3604], ["C", 0.6667, 0.1667, 0.3604], ["C", 0.8333, 0.5, 0.3604], ["C", 0.0, 0.8333, 0.3604], ["C", 0.0, 0.3333, 0.3604], ["H", 0.1667, 0.6667, 0.3374], ["H", 0.3333, 0.0, 0.3374], ["H", 0.1667, 0.1667, 0.3374], ["H", 0.3333, 0.5, 0.3374], ["H", 0.5, 0.8333, 0.3374], ["H", 0.5, 0.3333, 0.3374], ["H", 0.6667, 0.6667, 0.3374], ["H", 0.8333, 0.0, 0.3374], ["H", 0.6667, 0.1667, 0.3374], ["H", 0.8333, 0.5, 0.3374], ["H", 0.0, 0.8333, 0.3374], ["H", 0.0, 0.3333, 0.3374], ["Si", 0.0077, 0.5079, 0.0005], ["Si", 0.1739, 0.8369, 0.0002], ["Si", 0.0069, 0.0011, 0.0014], ["Si", 0.1691, 0.3367, 0.0009], ["Si", 0.3396, 0.6713, 0.9988], ["Si", 0.3375, 0.18, 0.9984], ["Si", 0.5124, 0.5106, 0.0002], ["Si", 0.6725, 0.848, 0.997], ["Si", 0.5084, 0.0148, 0.9988], ["Si", 0.6769, 0.3422, 0.003], ["Si", 0.841, 0.6767, 0.0017], ["Si", 0.8379, 0.1741, 0.0004], ["C", 0.1753, 0.6718, 0.0138], ["C", 0.3385, 0.0099, 0.0114], ["C", 0.1701, 0.1708, 0.0139], ["C", 0.341, 0.505, 0.0126], ["C", 0.505, 0.8424, 0.0114], ["C", 0.5064, 0.3411, 0.0132], ["C", 0.674, 0.6799, 0.0127], ["C", 0.8395, 0.0063, 0.0122], ["C", 0.672, 0.1723, 0.0152], ["C", 0.8416, 0.5103, 0.0149], ["C", 0.0079, 0.8371, 0.015], ["C", 0.0041, 0.3396, 0.0134], ["Si", 0.1682, 0.6675, 0.0545], ["Si", 0.3343, 0.002, 0.0536], ["Si", 0.1673, 0.167, 0.0546], ["Si", 0.3348, 0.501, 0.0541], ["Si", 0.501, 0.8351, 0.0535], ["Si", 0.5003, 0.3343, 0.0544], ["Si", 0.6678, 0.6696, 0.0542], ["Si", 0.8337, 0.0005, 0.054], ["Si", 0.6672, 0.167, 0.0551], ["Si", 0.8351, 0.502, 0.0551], ["Si", 0.0014, 0.8334, 0.0551], ["Si", 0.0003, 0.3343, 0.0545], ["C", 0.1667, 0.5, 0.0678], ["C", 0.3333, 0.8333, 0.0678], ["C", 0.1667, 1.0, 0.0678], ["C", 0.3333, 0.3333, 0.0678], ["C", 0.5, 0.6667, 0.0678], ["C", 0.5, 0.1667, 0.0678], ["C", 0.6667, 0.5, 0.0678], ["C", 0.8333, 0.8333, 0.0678], ["C", 0.6667, 1.0, 0.0678], ["C", 0.8333, 0.3333, 0.0678], ["C", 0.0, 0.6667, 0.0678], ["C", 0.0, 0.1667, 0.0678], ["Si", 0.1667, 0.5, 0.1087], ["Si", 0.3333, 0.8333, 0.1087], ["Si", 0.1667, 1.0, 0.1087], ["Si", 0.3333, 0.3333, 0.1087], ["Si", 0.5, 0.6667, 0.1087], ["Si", 0.5, 0.1667, 0.1087], ["Si", 0.6667, 0.5, 0.1087], ["Si", 0.8333, 0.8333, 0.1087], ["Si", 0.6667, 1.0, 0.1087], ["Si", 0.8333, 0.3333, 0.1087], ["Si", 0.0, 0.6667, 0.1087], ["Si", 0.0, 0.1667, 0.1087], ["C", 0.1667, 0.6667, 0.1223], ["C", 0.3333, 0.0, 0.1223], ["C", 0.1667, 0.1667, 0.1223], ["C", 0.3333, 0.5, 0.1223], ["C", 0.5, 0.8333, 0.1223], ["C", 0.5, 0.3333, 0.1223], ["C", 0.6667, 0.6667, 0.1223], ["C", 0.8333, 0.0, 0.1223], ["C", 0.6667, 0.1667, 0.1223], ["C", 0.8333, 0.5, 0.1223], ["C", 0.0, 0.8333, 0.1223], ["C", 0.0, 0.3333, 0.1223], ["Si", 0.1667, 0.6667, 0.163], ["Si", 0.3333, 0.0, 0.163], ["Si", 0.1667, 0.1667, 0.163], ["Si", 0.3333, 0.5, 0.163], ["Si", 0.5, 0.8333, 0.163], ["Si", 0.5, 0.3333, 0.163], ["Si", 0.6667, 0.6667, 0.163], ["Si", 0.8333, 0.0, 0.163], ["Si", 0.6667, 0.1667, 0.163], ["Si", 0.8333, 0.5, 0.163], ["Si", 0.0, 0.8333, 0.163], ["Si", 0.0, 0.3333, 0.163], ["C", 1.0, 0.5, 0.1765], ["C", 0.1667, 0.8333, 0.1765], ["C", 0.0, 0.0, 0.1765], ["C", 0.1667, 0.3333, 0.1765], ["C", 0.3333, 0.6667, 0.1765], ["C", 0.3333, 0.1667, 0.1765], ["C", 0.5, 0.5, 0.1765], ["C", 0.6667, 0.8333, 0.1765], ["C", 0.5, 1.0, 0.1765], ["C", 0.6667, 0.3333, 0.1765], ["C", 0.8333, 0.6667, 0.1765], ["C", 0.8333, 0.1667, 0.1765], ["Si", 1.0, 0.5, 0.2173], ["Si", 0.1667, 0.8333, 0.2173], ["Si", 0.0, 0.0, 0.2173], ["Si", 0.1667, 0.3333, 0.2173], ["Si", 0.3333, 0.6667, 0.2173], ["Si", 0.3333, 0.1667, 0.2173], ["Si", 0.5, 0.5, 0.2173], ["Si", 0.6667, 0.8333, 0.2173], ["Si", 0.5, 1.0, 0.2173], ["Si", 0.6667, 0.3333, 0.2173], ["Si", 0.8333, 0.6667, 0.2173], ["Si", 0.8333, 0.1667, 0.2173], ["C", 0.1667, 0.6667, 0.231], ["C", 0.3333, 0.0, 0.231], ["C", 0.1667, 0.1667, 0.231], ["C", 0.3333, 0.5, 0.231], ["C", 0.5, 0.8333, 0.231], ["C", 0.5, 0.3333, 0.231], ["C", 0.6667, 0.6667, 0.231], ["C", 0.8333, 0.0, 0.231], ["C", 0.6667, 0.1667, 0.231], ["C", 0.8333, 0.5, 0.231], ["C", 0.0, 0.8333, 0.231], ["C", 0.0, 0.3333, 0.231], ["H", 0.1667, 0.6667, 0.2541], ["H", 0.3333, 0.0, 0.2541], ["H", 0.1667, 0.1667, 0.2541], ["H", 0.3333, 0.5, 0.2541], ["H", 0.5, 0.8333, 0.2541], ["H", 0.5, 0.3333, 0.2541], ["H", 0.6667, 0.6667, 0.2541], ["H", 0.8333, 0.0, 0.2541], ["H", 0.6667, 0.1667, 0.2541], ["H", 0.8333, 0.5, 0.2541], ["H", 0.0, 0.8333, 0.2541], ["H", 0.0, 0.3333, 0.2541], ["O", 0.7845, 0.1462, 0.6251], ["O", 0.6747, 0.8214, 0.7288], ["O", 0.8354, 0.538, 0.8278], ["Si", 0.2806, 0.1241, 0.6622], ["N", 0.7835, 0.5124, 0.9191], ["N", 0.0115, 0.5244, 0.9625], ["Si", 0.8031, 0.6344, 0.6634], ["Si", 0.6882, 0.1958, 0.9518], ["N", 0.7027, 0.2145, 0.6779], ["Si", 0.622, 0.2942, 0.6613], ["Si", 0.2722, 0.8681, 0.6936], ["N", 0.8516, 0.6772, 0.9626], ["Si", 0.0178, 0.0143, 0.9056], ["Si", 0.7423, 0.234, 0.7681], ["N", 0.7074, 0.354, 0.9667], ["O", 0.444, 0.9558, 0.6982], ["O", 0.6725, 0.7038, 0.8099], ["Si", 0.6861, 0.876, 0.9249], ["Si", 0.0805, 0.3457, 0.7575], ["Si", 0.6505, 0.4711, 0.7526], ["N", 0.1799, 0.202, 0.6727], ["O", 0.5463, 0.5023, 0.773], ["O", 0.0379, 0.6627, 0.8682], ["Al", 0.4231, 0.5851, 0.9407], ["O", 0.8719, 0.7742, 0.8516], ["Si", 0.209, 0.9043, 0.7966], ["O", 0.1359, 0.1511, 0.9231], ["N", 0.6681, 0.0867, 0.7453], ["O", 0.6874, 0.8335, 0.6268], ["O", 0.0351, 0.8746, 0.9159], ["O", 0.3704, 0.0228, 0.8101], ["Si", 0.2332, 0.4877, 0.8355], ["O", 0.1845, 0.8513, 0.7241], ["Si", 0.8037, 0.1598, 0.6599], ["O", 0.7122, 0.3525, 0.8702], ["O", 0.0022, 0.0599, 0.627], ["O", 0.6011, 0.6932, 0.9205], ["O", 0.5084, 0.7703, 0.668], ["O", 0.9633, 0.4243, 0.8958], ["O", 0.9188, 0.3133, 0.7656], ["O", 0.1241, 0.9839, 0.7814], ["O", 0.4623, 0.9406, 0.6287], ["O", 0.3006, 0.1353, 0.6268], ["O", 0.8187, 0.173, 0.9651], ["O", 0.1965, 0.5868, 0.8135], ["Si", 0.8511, 0.5107, 0.9524], ["Si", 0.3917, 0.784, 0.6484], ["Si", 0.5085, 0.6043, 0.7955], ["O", 0.2028, 0.128, 0.7248], ["O", 0.0479, 0.0712, 0.8732], ["O", 0.181, 0.668, 0.9144], ["Si", 0.9947, 0.1452, 0.8484], ["O", 0.0257, 0.5256, 0.6277], ["Al", 0.6135, 0.0817, 0.709], ["O", 0.3332, 0.2118, 0.9635], ["N", 0.3848, 0.5058, 0.821], ["O", 0.7571, 0.6211, 0.7345], ["O", 0.1051, 0.2265, 0.7751], ["O", 0.5346, 0.5356, 0.9641], ["O", 0.7552, 0.0016, 0.6739], ["O", 0.8517, 0.974, 0.7721], ["Si", 0.665, 0.977, 0.8661], ["Si", 0.7943, 0.3803, 0.8998], ["O", 0.2432, 0.7936, 0.7778], ["O", 0.346, 0.4179, 0.9242], ["Si", 0.6786, 0.8338, 0.6625], ["O", 0.0116, 0.9699, 0.9667], ["N", 0.1967, 0.9654, 0.6791], ["O", 0.7144, 0.2266, 0.9178], ["O", 0.341, 0.6581, 0.6238], ["Al", 0.6674, 0.9112, 0.7601], ["O", 0.6505, 0.3183, 0.6272], ["Si", 0.6789, 0.4297, 0.8437], ["O", 0.6254, 0.5407, 0.8557], ["Si", 0.0134, 0.0552, 0.7856], ["N", 0.2425, 0.7346, 0.6689], ["N", 0.1612, 0.8172, 0.9624], ["O", 0.7177, 0.3769, 0.7666], ["Si", 0.081, 0.2126, 0.6466], ["N", 0.9512, 0.6407, 0.6731], ["O", 0.1323, 0.8023, 0.6257], ["Si", 0.5379, 0.1183, 0.8217], ["N", 0.326, 0.6612, 0.9612], ["O", 0.5628, 0.028, 0.8489], ["O", 0.5616, 0.3554, 0.7265], ["O", 0.3724, 0.4077, 0.7043], ["O", 0.6495, 0.82, 0.8578], ["Si", 0.5005, 0.3753, 0.6967], ["O", 0.1018, 0.3132, 0.7231], ["Si", 0.0216, 0.8392, 0.9501], ["Si", 0.1764, 0.6687, 0.9489], ["O", 0.8532, 0.9557, 0.9166], ["O", 0.1964, 0.5181, 0.7612], ["O", 0.2245, 0.5569, 0.8677], ["O", 0.9529, 0.8892, 0.7191], ["O", 0.6565, 0.4646, 0.6741], ["O", 0.182, 0.3408, 0.624], ["O", 0.1003, 0.3168, 0.8421], ["Si", 0.9625, 0.6951, 0.8411], ["O", 0.5606, 0.282, 0.8275], ["O", 0.0929, 0.8034, 0.8209], ["O", 0.6699, 0.1532, 0.7992], ["O", 0.7866, 0.6401, 0.6278], ["N", 0.7458, 0.7403, 0.68], ["Si", 0.2833, 0.6632, 0.7827], ["O", 0.9883, 0.0567, 0.8201], ["O", 0.9762, 0.2586, 0.6627], ["N", 0.4522, 0.2322, 0.6742], ["O", 0.832, 0.1049, 0.8602], ["O", 0.6185, 0.9418, 0.9018], ["N", 0.4719, 0.7314, 0.7792], ["Al", 0.6821, 0.5935, 0.9362], ["Si", 0.1228, 0.9584, 0.7134], ["Si", 0.2482, 0.2755, 0.9433], ["O", 0.1634, 0.3254, 0.9659], ["Si", 0.1043, 0.5766, 0.8849], ["O", 0.5364, 0.0566, 0.9636], ["Si", 0.7007, 0.7114, 0.8441], ["Si", 0.2058, 0.2647, 0.7078], ["O", 0.6696, 0.8663, 0.9609], ["Si", 0.0789, 0.6688, 0.6503], ["Si", 0.7816, 0.768, 0.7178]]}, "structure_after_r2scan": {"lattice_angstrom": [[9.228, 5.328, 0.0], [-9.228, 5.328, 0.0], [0.0, 0.0, 46.337]], "sites_fractional": [["Si", 0.002, 0.5, 0.5927], ["Si", 0.1549, 0.8235, 0.5917], ["Si", 0.9959, 0.0075, 0.5926], ["Si", 0.1639, 0.3301, 0.5897], ["Si", 0.3307, 0.6627, 0.5891], ["Si", 0.3215, 0.1543, 0.5922], ["Si", 0.4946, 0.4962, 0.5855], ["Si", 0.6668, 0.831, 0.592], ["Si", 0.4873, 0.9826, 0.5938], ["Si", 0.6616, 0.3261, 0.5922], ["Si", 0.8232, 0.6584, 0.5934], ["Si", 0.8205, 0.1596, 0.5912], ["C", 0.1639, 0.6634, 0.5767], ["C", 0.3262, 0.9913, 0.5789], ["C", 0.164, 0.1639, 0.577], ["C", 0.3281, 0.4958, 0.5762], ["C", 0.4999, 0.8287, 0.5775], ["C", 0.4933, 0.3257, 0.5794], ["C", 0.6632, 0.6637, 0.5776], ["C", 0.8284, 0.998, 0.5777], ["C", 0.654, 0.1579, 0.5784], ["C", 0.83, 0.4953, 0.5793], ["C", 0.9903, 0.8322, 0.58], ["C", 0.9935, 0.3286, 0.5789], ["Si", 0.166, 0.6664, 0.5369], ["Si", 0.3322, 0.998, 0.5378], ["Si", 0.1658, 0.1653, 0.5369], ["Si", 0.3327, 0.4994, 0.5359], ["Si", 0.5008, 0.8338, 0.5371], ["Si", 0.4987, 0.3317, 0.5371], ["Si", 0.6664, 0.6667, 0.5367], ["Si", 0.8325, 0.9997, 0.5373], ["Si", 0.6637, 0.1644, 0.5376], ["Si", 0.8334, 0.4993, 0.538], ["Si", 0.9979, 0.8334, 0.5382], ["Si", 0.9982, 0.3324, 0.5376], ["C", 0.1667, 0.5, 0.5236], ["C", 0.3333, 0.8333, 0.5236], ["C", 0.1667, 1.0, 0.5236], ["C", 0.3333, 0.3333, 0.5236], ["C", 0.5, 0.6667, 0.5236], ["C", 0.5, 0.1667, 0.5236], ["C", 0.6667, 0.5, 0.5236], ["C", 0.8333, 0.8333, 0.5236], ["C", 0.6667, 1.0, 0.5236], ["C", 0.8333, 0.3333, 0.5236], ["C", 0.0, 0.6667, 0.5236], ["C", 0.0, 0.1667, 0.5236], ["Si", 0.1667, 0.5, 0.4827], ["Si", 0.3333, 0.8333, 0.4827], ["Si", 0.1667, 1.0, 0.4827], ["Si", 0.3333, 0.3333, 0.4827], ["Si", 0.5, 0.6667, 0.4827], ["Si", 0.5, 0.1667, 0.4827], ["Si", 0.6667, 0.5, 0.4827], ["Si", 0.8333, 0.8333, 0.4827], ["Si", 0.6667, 1.0, 0.4827], ["Si", 0.8333, 0.3333, 0.4827], ["Si", 0.0, 0.6667, 0.4827], ["Si", 0.0, 0.1667, 0.4827], ["C", 0.1667, 0.6667, 0.4691], ["C", 0.3333, 0.0, 0.4691], ["C", 0.1667, 0.1667, 0.4691], ["C", 0.3333, 0.5, 0.4691], ["C", 0.5, 0.8333, 0.4691], ["C", 0.5, 0.3333, 0.4691], ["C", 0.6667, 0.6667, 0.4691], ["C", 0.8333, 0.0, 0.4691], ["C", 0.6667, 0.1667, 0.4691], ["C", 0.8333, 0.5, 0.4691], ["C", 0.0, 0.8333, 0.4691], ["C", 0.0, 0.3333, 0.4691], ["Si", 0.1667, 0.6667, 0.4284], ["Si", 0.3333, 0.0, 0.4284], ["Si", 0.1667, 0.1667, 0.4284], ["Si", 0.3333, 0.5, 0.4284], ["Si", 0.5, 0.8333, 0.4284], ["Si", 0.5, 0.3333, 0.4284], ["Si", 0.6667, 0.6667, 0.4284], ["Si", 0.8333, 0.0, 0.4284], ["Si", 0.6667, 0.1667, 0.4284], ["Si", 0.8333, 0.5, 0.4284], ["Si", 0.0, 0.8333, 0.4284], ["Si", 0.0, 0.3333, 0.4284], ["C", 1.0, 0.5, 0.4149], ["C", 0.1667, 0.8333, 0.4149], ["C", 0.0, 0.0, 0.4149], ["C", 0.1667, 0.3333, 0.4149], ["C", 0.3333, 0.6667, 0.4149], ["C", 0.3333, 0.1667, 0.4149], ["C", 0.5, 0.5, 0.4149], ["C", 0.6667, 0.8333, 0.4149], ["C", 0.5, 1.0, 0.4149], ["C", 0.6667, 0.3333, 0.4149], ["C", 0.8333, 0.6667, 0.4149], ["C", 0.8333, 0.1667, 0.4149], ["Si", 1.0, 0.5, 0.3741], ["Si", 0.1667, 0.8333, 0.3741], ["Si", 0.0, 0.0, 0.3741], ["Si", 0.1667, 0.3333, 0.3741], ["Si", 0.3333, 0.6667, 0.3741], ["Si", 0.3333, 0.1667, 0.3741], ["Si", 0.5, 0.5, 0.3741], ["Si", 0.6667, 0.8333, 0.3741], ["Si", 0.5, 1.0, 0.3741], ["Si", 0.6667, 0.3333, 0.3741], ["Si", 0.8333, 0.6667, 0.3741], ["Si", 0.8333, 0.1667, 0.3741], ["C", 0.1667, 0.6667, 0.3604], ["C", 0.3333, 0.0, 0.3604], ["C", 0.1667, 0.1667, 0.3604], ["C", 0.3333, 0.5, 0.3604], ["C", 0.5, 0.8333, 0.3604], ["C", 0.5, 0.3333, 0.3604], ["C", 0.6667, 0.6667, 0.3604], ["C", 0.8333, 0.0, 0.3604], ["C", 0.6667, 0.1667, 0.3604], ["C", 0.8333, 0.5, 0.3604], ["C", 0.0, 0.8333, 0.3604], ["C", 0.0, 0.3333, 0.3604], ["H", 0.1667, 0.6667, 0.3374], ["H", 0.3333, 0.0, 0.3374], ["H", 0.1667, 0.1667, 0.3374], ["H", 0.3333, 0.5, 0.3374], ["H", 0.5, 0.8333, 0.3374], ["H", 0.5, 0.3333, 0.3374], ["H", 0.6667, 0.6667, 0.3374], ["H", 0.8333, 0.0, 0.3374], ["H", 0.6667, 0.1667, 0.3374], ["H", 0.8333, 0.5, 0.3374], ["H", 0.0, 0.8333, 0.3374], ["H", 0.0, 0.3333, 0.3374], ["Si", 0.0064, 0.5046, 0.0003], ["Si", 0.1726, 0.8337, 0.9998], ["Si", 0.0059, 0.998, 0.0012], ["Si", 0.1672, 0.3326, 0.0007], ["Si", 0.3379, 0.668, 0.9985], ["Si", 0.3358, 0.1768, 0.9985], ["Si", 0.5106, 0.5073, 0.9999], ["Si", 0.6711, 0.8448, 0.9966], ["Si", 0.5072, 0.0118, 0.9989], ["Si", 0.6754, 0.3388, 0.0029], ["Si", 0.839, 0.6732, 0.0014], ["Si", 0.8368, 0.1708, 0.0004], ["C", 0.1741, 0.6692, 0.0138], ["C", 0.3372, 0.007, 0.0114], ["C", 0.1686, 0.1678, 0.0141], ["C", 0.3393, 0.5018, 0.0125], ["C", 0.5038, 0.8396, 0.0113], ["C", 0.5052, 0.3384, 0.0132], ["C", 0.6726, 0.6771, 0.0126], ["C", 0.8386, 0.0034, 0.0122], ["C", 0.671, 0.1696, 0.0154], ["C", 0.8403, 0.5075, 0.0149], ["C", 0.0065, 0.834, 0.0149], ["C", 0.0032, 0.3369, 0.0135], ["Si", 0.168, 0.667, 0.0543], ["Si", 0.3339, 0.0014, 0.0535], ["Si", 0.167, 0.1664, 0.0545], ["Si", 0.3345, 0.5004, 0.0539], ["Si", 0.5008, 0.8345, 0.0533], ["Si", 0.5001, 0.3339, 0.0542], ["Si", 0.6677, 0.6692, 0.054], ["Si", 0.8336, 0.0, 0.0538], ["Si", 0.667, 0.1665, 0.055], ["Si", 0.835, 0.5017, 0.055], ["Si", 0.0012, 0.8328, 0.0549], ["Si", 0.0002, 0.3339, 0.0543], ["C", 0.1667, 0.5, 0.0678], ["C", 0.3333, 0.8333, 0.0678], ["C", 0.1667, 1.0, 0.0678], ["C", 0.3333, 0.3333, 0.0678], ["C", 0.5, 0.6667, 0.0678], ["C", 0.5, 0.1667, 0.0678], ["C", 0.6667, 0.5, 0.0678], ["C", 0.8333, 0.8333, 0.0678], ["C", 0.6667, 1.0, 0.0678], ["C", 0.8333, 0.3333, 0.0678], ["C", 0.0, 0.6667, 0.0678], ["C", 0.0, 0.1667, 0.0678], ["Si", 0.1667, 0.5, 0.1087], ["Si", 0.3333, 0.8333, 0.1087], ["Si", 0.1667, 1.0, 0.1087], ["Si", 0.3333, 0.3333, 0.1087], ["Si", 0.5, 0.6667, 0.1087], ["Si", 0.5, 0.1667, 0.1087], ["Si", 0.6667, 0.5, 0.1087], ["Si", 0.8333, 0.8333, 0.1087], ["Si", 0.6667, 1.0, 0.1087], ["Si", 0.8333, 0.3333, 0.1087], ["Si", 0.0, 0.6667, 0.1087], ["Si", 0.0, 0.1667, 0.1087], ["C", 0.1667, 0.6667, 0.1223], ["C", 0.3333, 0.0, 0.1223], ["C", 0.1667, 0.1667, 0.1223], ["C", 0.3333, 0.5, 0.1223], ["C", 0.5, 0.8333, 0.1223], ["C", 0.5, 0.3333, 0.1223], ["C", 0.6667, 0.6667, 0.1223], ["C", 0.8333, 0.0, 0.1223], ["C", 0.6667, 0.1667, 0.1223], ["C", 0.8333, 0.5, 0.1223], ["C", 0.0, 0.8333, 0.1223], ["C", 0.0, 0.3333, 0.1223], ["Si", 0.1667, 0.6667, 0.163], ["Si", 0.3333, 0.0, 0.163], ["Si", 0.1667, 0.1667, 0.163], ["Si", 0.3333, 0.5, 0.163], ["Si", 0.5, 0.8333, 0.163], ["Si", 0.5, 0.3333, 0.163], ["Si", 0.6667, 0.6667, 0.163], ["Si", 0.8333, 0.0, 0.163], ["Si", 0.6667, 0.1667, 0.163], ["Si", 0.8333, 0.5, 0.163], ["Si", 0.0, 0.8333, 0.163], ["Si", 0.0, 0.3333, 0.163], ["C", 1.0, 0.5, 0.1765], ["C", 0.1667, 0.8333, 0.1765], ["C", 0.0, 0.0, 0.1765], ["C", 0.1667, 0.3333, 0.1765], ["C", 0.3333, 0.6667, 0.1765], ["C", 0.3333, 0.1667, 0.1765], ["C", 0.5, 0.5, 0.1765], ["C", 0.6667, 0.8333, 0.1765], ["C", 0.5, 1.0, 0.1765], ["C", 0.6667, 0.3333, 0.1765], ["C", 0.8333, 0.6667, 0.1765], ["C", 0.8333, 0.1667, 0.1765], ["Si", 1.0, 0.5, 0.2173], ["Si", 0.1667, 0.8333, 0.2173], ["Si", 0.0, 0.0, 0.2173], ["Si", 0.1667, 0.3333, 0.2173], ["Si", 0.3333, 0.6667, 0.2173], ["Si", 0.3333, 0.1667, 0.2173], ["Si", 0.5, 0.5, 0.2173], ["Si", 0.6667, 0.8333, 0.2173], ["Si", 0.5, 1.0, 0.2173], ["Si", 0.6667, 0.3333, 0.2173], ["Si", 0.8333, 0.6667, 0.2173], ["Si", 0.8333, 0.1667, 0.2173], ["C", 0.1667, 0.6667, 0.231], ["C", 0.3333, 0.0, 0.231], ["C", 0.1667, 0.1667, 0.231], ["C", 0.3333, 0.5, 0.231], ["C", 0.5, 0.8333, 0.231], ["C", 0.5, 0.3333, 0.231], ["C", 0.6667, 0.6667, 0.231], ["C", 0.8333, 0.0, 0.231], ["C", 0.6667, 0.1667, 0.231], ["C", 0.8333, 0.5, 0.231], ["C", 0.0, 0.8333, 0.231], ["C", 0.0, 0.3333, 0.231], ["H", 0.1667, 0.6667, 0.2541], ["H", 0.3333, 0.0, 0.2541], ["H", 0.1667, 0.1667, 0.2541], ["H", 0.3333, 0.5, 0.2541], ["H", 0.5, 0.8333, 0.2541], ["H", 0.5, 0.3333, 0.2541], ["H", 0.6667, 0.6667, 0.2541], ["H", 0.8333, 0.0, 0.2541], ["H", 0.6667, 0.1667, 0.2541], ["H", 0.8333, 0.5, 0.2541], ["H", 0.0, 0.8333, 0.2541], ["H", 0.0, 0.3333, 0.2541], ["O", 0.7839, 0.1417, 0.6253], ["O", 0.6708, 0.8073, 0.7283], ["O", 0.8287, 0.5204, 0.8273], ["Si", 0.2781, 0.1162, 0.662], ["N", 0.7821, 0.5051, 0.9188], ["N", 0.0096, 0.5206, 0.9626], ["Si", 0.801, 0.6263, 0.6631], ["Si", 0.6854, 0.1907, 0.9518], ["N", 0.7019, 0.209, 0.6781], ["Si", 0.621, 0.2887, 0.6614], ["Si", 0.2707, 0.8602, 0.693], ["N", 0.8495, 0.6716, 0.9623], ["Si", 0.0158, 0.0063, 0.905], ["Si", 0.7368, 0.2173, 0.7676], ["N", 0.7065, 0.3489, 0.9668], ["O", 0.4432, 0.949, 0.6964], ["O", 0.6695, 0.6896, 0.81], ["Si", 0.6847, 0.8698, 0.9245], ["Si", 0.0749, 0.328, 0.7578], ["Si", 0.6487, 0.4581, 0.7523], ["N", 0.1784, 0.1944, 0.6727], ["O", 0.546, 0.4889, 0.7732], ["O", 0.0321, 0.6448, 0.8675], ["Al", 0.4205, 0.5796, 0.9403], ["O", 0.866, 0.7556, 0.8521], ["Si", 0.2022, 0.8858, 0.7959], ["O", 0.1332, 0.1428, 0.923], ["N", 0.6623, 0.0703, 0.7448], ["O", 0.6882, 0.8301, 0.6268], ["O", 0.0327, 0.8671, 0.9159], ["O", 0.3628, 0.0046, 0.8099], ["Si", 0.2312, 0.4733, 0.835], ["O", 0.1862, 0.8443, 0.7238], ["Si", 0.8028, 0.1544, 0.6601], ["O", 0.7084, 0.3385, 0.8701], ["O", 0.0019, 0.0563, 0.6269], ["O", 0.5991, 0.6867, 0.9205], ["O", 0.507, 0.7619, 0.6676], ["O", 0.9599, 0.4118, 0.8966], ["O", 0.9136, 0.295, 0.7661], ["O", 0.1168, 0.9645, 0.7807], ["O", 0.4608, 0.9355, 0.6288], ["O", 0.2992, 0.1297, 0.6267], ["O", 0.8159, 0.1685, 0.9654], ["O", 0.1963, 0.5775, 0.8142], ["Si", 0.849, 0.5046, 0.952], ["Si", 0.3905, 0.7781, 0.6483], ["Si", 0.505, 0.5898, 0.7954], ["O", 0.2024, 0.1185, 0.7246], ["O", 0.0455, 0.061, 0.8728], ["O", 0.1758, 0.6575, 0.914], ["Si", 0.9909, 0.1312, 0.8472], ["O", 0.0248, 0.5191, 0.6274], ["Al", 0.6115, 0.072, 0.7084], ["O", 0.33, 0.2073, 0.9637], ["N", 0.3827, 0.492, 0.821], ["O", 0.7542, 0.608, 0.7338], ["O", 0.0982, 0.2066, 0.7747], ["O", 0.5334, 0.5318, 0.9641], ["O", 0.7521, 0.9951, 0.6741], ["O", 0.843, 0.9547, 0.7725], ["Si", 0.6608, 0.9615, 0.865], ["Si", 0.7916, 0.371, 0.8994], ["O", 0.2373, 0.7757, 0.7774], ["O", 0.3424, 0.4114, 0.9245], ["Si", 0.6777, 0.8276, 0.6624], ["O", 0.011, 0.9647, 0.9668], ["N", 0.1937, 0.9566, 0.6787], ["O", 0.7095, 0.219, 0.9181], ["O", 0.3403, 0.6538, 0.6236], ["Al", 0.6598, 0.8944, 0.7596], ["O", 0.6514, 0.3154, 0.6273], ["Si", 0.6723, 0.4125, 0.8432], ["O", 0.6197, 0.5232, 0.8557], ["Si", 0.0061, 0.0355, 0.7851], ["N", 0.24, 0.7263, 0.6685], ["N", 0.1584, 0.8111, 0.9623], ["O", 0.7153, 0.3624, 0.766], ["Si", 0.0806, 0.2079, 0.6467], ["N", 0.9475, 0.6297, 0.6728], ["O", 0.1283, 0.795, 0.6257], ["Si", 0.5308, 0.1006, 0.8209], ["N", 0.3225, 0.655, 0.9611], ["O", 0.5568, 0.0101, 0.8482], ["O", 0.5575, 0.3426, 0.7264], ["O", 0.3699, 0.3987, 0.7046], ["O", 0.6453, 0.8029, 0.8585], ["Si", 0.497, 0.3651, 0.6969], ["O", 0.0968, 0.2996, 0.7232], ["Si", 0.0193, 0.8337, 0.9499], ["Si", 0.1739, 0.6628, 0.9483], ["O", 0.8526, 0.9486, 0.9172], ["O", 0.1922, 0.4988, 0.7625], ["O", 0.2201, 0.5386, 0.8681], ["O", 0.9517, 0.8783, 0.7193], ["O", 0.6534, 0.4575, 0.6743], ["O", 0.1809, 0.3372, 0.6244], ["O", 0.0944, 0.3024, 0.8411], ["Si", 0.9558, 0.6774, 0.8405], ["O", 0.5537, 0.2635, 0.8276], ["O", 0.0851, 0.7856, 0.8202], ["O", 0.6633, 0.137, 0.7988], ["O", 0.783, 0.6327, 0.6275], ["N", 0.7467, 0.7346, 0.6794], ["Si", 0.2809, 0.648, 0.7829], ["O", 0.9853, 0.0385, 0.8199], ["O", 0.9751, 0.2521, 0.6631], ["N", 0.4501, 0.2244, 0.6739], ["O", 0.8277, 0.0888, 0.8592], ["O", 0.6168, 0.9335, 0.9014], ["N", 0.4692, 0.7176, 0.7791], ["Al", 0.6807, 0.5868, 0.9354], ["Si", 0.1217, 0.949, 0.7132], ["Si", 0.2435, 0.2682, 0.9431], ["O", 0.1566, 0.3154, 0.9659], ["Si", 0.1004, 0.5615, 0.8843], ["O", 0.5338, 0.0523, 0.9639], ["Si", 0.6949, 0.6938, 0.844], ["Si", 0.2033, 0.2547, 0.7079], ["O", 0.6668, 0.8618, 0.9607], ["Si", 0.0766, 0.6609, 0.6502], ["Si", 0.7799, 0.7567, 0.7175]]}, "definitions": "The barrier for holes is the channel's valence edge less the insulator's, and that for electrons is the insulator's conduction edge less the channel's. By our own rule, the glass's valence edge passes over one filled level for every 20 anions, which in oxides usually puts it 0.2 to 0.7 eV under the highest, and with nitrogen can put it further. Its conduction edge passes over up to as many empty levels that are spread over fewer than ten atoms.", "run_times": ["r²SCAN and HSE06 on the channel's crystal (8 atoms): 8 s on 16 vCPUs (Intel Xeon).", "melt, quench and vibrations of the glass with PET-MAD, 6 runs (119 atoms): 1,418 to 2,712 s each on 4 vCPUs (AMD EPYC, Intel Xeon).", "r²SCAN relaxation of the glass in the DFT code, 6 runs (119 atoms): 96 to 355 s each on 16 vCPUs (AMD EPYC, Intel Xeon).", "levels of the glass in the DFT code, once with HSE06 and twice with dielectric-dependent PBE0, 6 runs (119 atoms): 161 to 348 s each on 16 vCPUs (AMD EPYC, Intel Xeon).", "melt and quench of the insulator on the channel with PET-MAD, 10 runs (290 atoms): 1,422 to 2,674 s each on 16 vCPUs (AMD EPYC).", "r²SCAN relaxation of the stack in the DFT code, 10 runs (386 atoms): 155 to 430 s each on 16 vCPUs (Intel Xeon)."]}